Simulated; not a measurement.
{"formula": "SrLu2O4", "space_group": "Cmcm", "property": "effective masses", "method": {"name": "r²SCAN without spin–orbit coupling or phonons, as the bare bands' conductivity masses, averaged over each edge's carriers at 300 K", "program": "The DFT code and BoltzTraP2 26.3.1", "known_error": "In our tests against HSE06 with spin–orbit coupling, r²SCAN's mean masses were 8% off for the electrons of 12 semiconductors and 13% off for the holes of nine, which were mostly too light."}, "notes": ["A carrier's mass is the harmonic mean over directions.", "The distance to the next band is the least at one k-point, among the states within 0.1 eV of the edge.", "r²SCAN puts lutetium's filled 4f level too high, so it may form the valence top here or mix into it, where a real crystal's doesn't.", "Coordinates of k are in the reciprocal axes of the conventional cell.", "The remaining notes are on the crystal's structure and ground state.", "The gap in r²SCAN is typically 20 to 30% too narrow, by our tests."], "caution": "The crystal's structure or ground state is in some doubt; see the notes after the results.", "values": {"electron_mass_mₑ": 0.64, "electron_masses_by_direction_mₑ": {"along a": 0.41, "along b": 0.68, "along c": 1.3}, "electron_density_of_states_mass_mₑ": 0.7, "effective_density_of_conduction_states_at_300_K_per_cm3": 1.5e+19, "conduction_bottom_at": "zone-boundary point k = (0, 1, 0)", "distance_to_the_next_conduction_band_eV": 0.32, "hole_mass_mₑ": 2.3, "hole_masses_by_direction_mₑ": {"along c": 0.94, "along a": 7.8, "along b": 8.2}, "hole_density_of_states_mass_mₑ": 4.0, "effective_density_of_valence_states_at_300_K_per_cm3": 2e+20, "valence_top_at": "Γ", "distance_to_the_next_valence_band_eV": 0.1}, "structure": {"cell": {"a": 3.295, "b": 10.907, "c": 10.968}, "sites": [["Sr", "4c", 0, 0.113, 0.25], ["Lu", "8f", 0, 0.3667, 0.0721], ["O", "4a", 0, 0, 0], ["O", "4c", 0, 0.4487, 0.25], ["O", "8f", 0, 0.2639, 0.6077]], "relaxed_in": "r²SCAN", "starting_structure": "a calculated one from the Materials Project"}, "ground_state": {"method": "r²SCAN", "program": "dft", "energy_above_hull_meV_per_atom": 33, "magnetic_order": "none"}, "notes_on_the_results": {"notes": ["The remaining notes are on the crystal's structure and ground state.", "The crystal lies 33 meV per atom above another structure of this formula, one from the Materials Project in space group Pnma."]}, "run_times": {"this_property": ["r²SCAN single point with band energies, 2 runs (14 atoms, 81 k-points): 19 s (bands at 68 k-points) and 22 s (bands at 51 k-points) on 4 vCPUs (AMD EPYC).", "r²SCAN single point with band energies, 4 runs (14 atoms, 81 k-points): from 11 s (bands at 252 k-points) to 21 s (bands at 320 k-points) on 16 vCPUs (AMD EPYC), summing to 68 s.", "BoltzTraP2, band interpolation and Boltzmann transport (14 atoms, 7 bands, 620 irreducible k-points): 35 s on 4 vCPUs (Intel Xeon).", "Together these used 23 vCPU-minutes."]}}